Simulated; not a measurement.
{"formula": "SrNiPdP2", "space_group": "I-4m2", "property": "electric field gradients and quadrupole couplings", "method": {"name": "r²SCAN", "program": "our DFT code", "known_error": "In our tests on 74 crystals, 83 quadrupole couplings of various elements lay typically 10% from the measured ones, and within 25% four times in five, though small ones can be far off."}, "notes": ["The gradients are for atoms at rest. Vzz is the tensor's principal value of largest size. A coupling is the size of eQVzz/h, for the isotope's tabulated quadrupole moment Q (Stone, IAEA, INDC(NDS)-0833, 2021).", "The gradient at Ni is less sure than the known error says. In our repeats of gradients over 0.3 × 10²¹ V/m² that passed our other checks, our DFT code's and VASP's sizes differed by over a quarter at 17 of 48 sites of Ni and 12 of 44 of Ir, against 4% of all others."], "caution": "Some of these results are doubtful; see the notes after them.", "structure": {"cell": {"a": 4.135, "c": 9.662}, "sites": [["Sr", "2a", 0, 0, 0], ["Ni", "2c", 0, 0.5, 0.25], ["Pd", "2d", 0, 0.5, 0.75], ["P", "4e", 0, 0, 0.3791]], "relaxed_in": "r²SCAN", "starting_structure": "a calculated one from the Open Quantum Materials Database"}, "values": {"sites": {"Sr": {"Vzz_1e21_V_per_m2": -0.92, "asymmetry": 0.0, "isotope": "87Sr", "quadrupole_coupling_size_MHz": 6.79, "highest_NQR_line_MHz": 1.13}, "Ni": {"Vzz_1e21_V_per_m2": 1.24, "asymmetry": 0.0, "Vzz_axis": "along c", "isotope": "61Ni", "quadrupole_coupling_size_MHz": 4.84, "highest_NQR_line_MHz": 2.42}, "Pd": {"Vzz_1e21_V_per_m2": null}, "P": {"Vzz_1e21_V_per_m2": 6.42, "asymmetry": 0.15}}}, "ground_state": {"method": "r²SCAN", "program": "our DFT code", "energy_above_hull_meV_per_atom": 81, "magnetic_order": "none"}, "notes_on_the_results": {"notes": ["In 10²¹ V/m², Vzz comes out as +2.64 (asymmetry 0.00) at Pd. That isn't given as a value, since it's what is left of large parts that cancel, on which our codes have disagreed.", "By Löwdin's projections, Ni's d orbitals hold 8.93 electrons, and dxy + dx²−y² − (dxz + dyz)/2 − dz² is +0.03, with z along the axis of Vzz. These counts move charge from anions to cations, so they compare only between sites with like neighbours, and to about 0.03 electron. A positive imbalance makes Vzz more positive, but uneven p orbitals, which aren't counted, often outweigh it.", "At Sr and P, a coarser mesh of k-points may change the gradient by up to a quarter, or by 0.04 × 10²¹ V/m² where it is small."]}, "run_times": {"this_property": ["Our DFT code, r²SCAN single point with electric field gradients, 2 runs (5 atoms): 24 s (2,304 k-points) and 42 s (4,800 k-points) on 4 vCPUs (AMD EPYC).", "Our DFT code, r²SCAN single point (5 atoms, 1,125 k-points): 16 s on 4 vCPUs (AMD EPYC).", "Together these used 5.5 vCPU-minutes."]}}